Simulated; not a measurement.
{"formula": "Sr2Cu4GeSi3", "space_group": "P-4m2", "property": "relaxed structure and formation energy", "method": {"name": "r²SCAN", "program": "dft", "known_error": "On alloys and other crystals with few anions or none in our tests, it missed measured formation enthalpies by 0.05 eV per atom and volumes by 1.5% on average. Its competing phases and elements may have used any of our builds. Put on one zero, their energies agreed within 0.13 meV per atom in nine of ten, but about one magnetic run in fifty ended in another state."}, "notes": ["A learned potential took the relaxation's first steps, and DFT finished it. No distortion of lower symmetry was looked for, except any that an order of spins or orbitals brings, so the crystal may be unstable against one.", "The hull is built from a list of measured and predicted phases of these elements, in the same method. Most of those were relaxed by a learned potential and then loosely by DFT, which in a few left the potential's cell as it was.", "In our tests the cohesive energies of 22 transition metals missed by 0.4 eV per atom on average, and a compound carries its elements' errors in proportion.", "The states at the Fermi level are averaged over about 0.1 eV.", "A label such as Cu1 counts that element's sites, in the structure's order.", "The formation energy is relative to fcc Sr (ferromagnetic in r²SCAN, unlike the real metal; the moments lower that metal by about 8 meV per Sr atom), fcc Cu, diamond Ge and diamond Si.", "Our list of phases has no other structure of this formula, so none was compared."], "values": {"formation_energy_eV_per_atom": -0.323, "energy_above_hull_meV_per_atom": 82, "cohesive_energy_eV_per_atom": 4.03, "band_gap_eV": 0.0, "states_at_fermi_level_per_eV_per_atom": 0.37, "unenhanced_sommerfeld_coefficient_mJ_per_K2_per_mol_of_atoms": 0.86, "density_g_per_cm3": 5.55, "volume_Å3_per_atom": 17.54, "magnetic_order": "none", "dimensions_of_bonding": 3, "is_polar": false, "nearest_neighbours_Å": {"Cu–Si": 2.42, "Cu–Ge": 2.48, "Sr–Cu": 3.19}, "neighbours": {"Sr": "8 Cu (4 at 3.19 and 4 at 3.24 Å), 6 Si (4 at 3.20 and 2 at 3.31 Å) and 2 Ge at 3.31 Å [1 more Si at 3.72 Å]", "Cu1 and Cu2": "4 Si at 2.42 Å, 4 Cu at 2.95 Å and 4 Sr at 3.24 Å", "Cu3": "3 Si at 2.48 Å, 2 Ge at 2.48 Å and 4 Sr at 3.19 Å", "Ge": "4 Cu at 2.48 Å, 4 Si at 2.95 Å and 4 Sr at 3.31 Å [distorted cuboctahedron]", "Si1": "4 Cu at 2.48 Å, 4 Ge at 2.95 Å and 4 Sr at 3.31 Å [distorted cuboctahedron]", "Si2": "5 Cu (4 at 2.42 and 1 at 2.48 Å) and 4 Sr at 3.20 Å [1 more Sr at 3.72 Å]"}, "shortest_distances_of_other_pairs_Å": {"Si–Si": 3.85}, "lowest_mixture_of_other_formulas": [{"formula": "SrCu9Si4", "space_group": "I4/mcm", "share_of_atoms": 0.494, "formation_energy_eV_per_atom": -0.243, "structure_is_from": "the Materials Project"}, {"formula": "Sr2CuSi3", "space_group": "Fmmm", "share_of_atoms": 0.294, "formation_energy_eV_per_atom": -0.549, "structure_is_from": "OQMD"}, {"formula": "Sr2CuGe3", "space_group": "Fmmm", "share_of_atoms": 0.2, "formation_energy_eV_per_atom": -0.617, "structure_is_from": "Alexandria"}, {"formula": "Si", "share_of_atoms": 0.012}], "energy_above_that_mixture_meV_per_atom": 82}, "structure": {"cell": {"a": 4.166, "c": 10.104}, "sites": [["Sr", "2g", 0, 0.5, 0.2459], ["Cu", "1a", 0, 0, 0], ["Cu", "1b", 0.5, 0.5, 0], ["Cu", "2g", 0, 0.5, 0.6325], ["Ge", "1c", 0.5, 0.5, 0.5], ["Si", "1d", 0, 0, 0.5], ["Si", "2g", 0, 0.5, 0.8775]], "relaxed_in": "r²SCAN", "before_relaxation": {"source": "a calculated one from the Alexandria database", "space_group": "P-4m2", "cell": {"a": 4.225, "c": 10.052}, "sites": [["Sr", "2g", 0, 0.5, 0.2455], ["Cu", "1a", 0, 0, 0], ["Cu", "1b", 0.5, 0.5, 0], ["Cu", "2g", 0, 0.5, 0.6323], ["Ge", "1c", 0.5, 0.5, 0.5], ["Si", "1d", 0, 0, 0.5], ["Si", "2g", 0, 0.5, 0.8788]]}}, "notes_on_the_results": {"notes": ["No lower state came from starting with parallel or opposed spins."]}, "run_times": {"relaxation_and_ground_state": ["The learned potential PET-MAD, first guess at the structure, which DFT may not use (10 atoms): 11 s on 4 vCPUs (Intel Xeon).", "r²SCAN single point, 11 runs: from 11 s (10 atoms, 64 k-points, spin-polarised) to 51 s (20 atoms, 98 k-points, spin-polarised, light settings) on 4 vCPUs (AMD EPYC), summing to 4.3 min.", "r²SCAN single point (20 atoms, 108 k-points, spin-polarised, light settings): 27 s on 16 vCPUs (AMD EPYC).", "r²SCAN relaxation, 2 runs (10 atoms, 4 steps): 11 s (256 k-points) and 15 s (486 k-points) on 16 vCPUs (AMD EPYC).", "r²SCAN single point with band energies (10 atoms, 256 k-points, bands at 126 k-points): 13 s on 16 vCPUs (AMD EPYC).", "Together these used 36 vCPU-minutes."]}}